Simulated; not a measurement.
{"what": "The passage of one Ru atom through monolayer h-BN with a single B vacancy whose 3 rim atoms are replaced by O.", "series": ["Metals through monolayer h-BN with a single B vacancy whose 3 rim atoms are replaced by O (the metal changes)", "Ru through openings in monolayer h-BN (the opening changes)"], "method": "Plane-wave PAW DFT in our DFT code, with a smooth cutoff about 540 eV, Gaussian smearing of 0.01 eV, a dipole correction and a search for lower electronic states at each minimum and top. Structures, and every value that names no other method, are from r²SCAN+rVV10 on Γ alone, at its own lattice constant. The values of HSE06+rVV10, rev-vdW-DF2, RPBE are single points at those structures, and not their own minima or saddles. HSE06's rVV10 has our DFT code's own fitted damping. RPBE has no dispersion. VASP 6.6.1 repeated r²SCAN+rVV10's single points with its own PAW datasets, at 600 eV. The periodic cell is neutral, with one guest, and the sheet free-standing, with no substrate, metal film or field. Energies are static, with no zero-point or thermal terms, and with collinear spin and no spin–orbit coupling.", "search": "The learned potential PET-MAD-S 1.6 proposed the structures: it dropped the atom on up to ten spots of each face (or of one, where they're alike) and put it at 16 random places in the sheet, all within 2.3 Å of the defect's middle, and relaxed 15 ways through, of which 1 had its minima relaxed in DFT. The minima and tops given here were then relaxed in r²SCAN+rVV10, with every atom free and the cell fixed, the tops by a climbing elastic band. The atom was also dropped into the widest channel in r²SCAN+rVV10 itself. The path is the lowest over all those hops, which may be joined through copies by symmetry. Hops that looked far lower than the highest weren't climbed. No path was tried on which the atom stays behind in place of one of the sheet's, so a lower route may exist.", "lab_check": "The barriers are unchecked, as we found no measured one for a metal's passage through a known opening. Against related measurements, mostly on supported sheets or bulk crystals, r²SCAN+rVV10 missed two of our marks. Taking a top under the free atom's energy plus 0.3 eV as passable, it gave 4 of 5 reported outcomes (3 of them inferred with DFT's help), but not the only one that was blocked, Au at bilayer silica. For K on graphene it gave a binding 46% (0.46 eV) stronger, and a height just over 7% lower, than those on graphite, against marks of 25% and 7%. It met our marks on 6 bond lengths in graphene's holes (1.2% off on average; 4 are EXAFS fits of N-doped carbon powders) and on adatoms' sites and magnetism (5 of 6 right, but not Co's site).", "known_errors": "The search can miss a lower path or minimum. A second one, with other random starts and twice the effort, moved 5 of 58 random cases' barriers by over 0.1 eV: one down by 0.4 eV (53%), and four up by 8 to 14%. Another learned potential led DFT to a barrier over 0.1 eV lower in 2 of 27 (by 4 to 5%), and to such a deeper minimum in 1 of 28 (by 7% of its binding). Cells about twice as large moved 10 barriers by 0.05 eV on average (1.5% of their mean, but 45% of the smallest), and their binding energies by up to 7%, though the cases that depend most on the k-mesh weren't among them. In 4 cases VASP, on the same structures, differed by up to 0.02 eV in the barrier (at most 8%) and up to 0.13 eV in the binding energy (29% of that one).", "definitions": "A minimum counts if the guest has pulled none of the sheet's atoms from its place and lies within 3.1 Å of the defect's axis, or else only where no other was found. A landing is the lowest such one that an atom dropped from that side relaxed into, which can lie within the sheet, or at which the proposed paths stopped at over 0.5 Å from the middle on that side, if the way from there has the same top. A barrier is the path's top over that landing, so it leaves out the energy to get away again afterwards. The binding energy is the free atom's and the empty sheet's, less that of the deepest minimum that counts, which needn't lie on the path. A height is over the sheet's middle plane, as that lies about the atom. The solid metal is hcp Ru.", "empty_sheet": {"cell": "O3B35N33", "unstrained_lattice_constant_A": 2.499, "faces_are_alike": true, "widest_straight_channel_radius_to_the_nuclei_A": 1.54, "buckling_A": 0.01, "cell_moment_muB": {"r²SCAN+rVV10": 0.0, "HSE06+rVV10": 0.0, "rev-vdW-DF2": 0.0, "RPBE": 0.0, "r²SCAN+rVV10 in VASP": 0.0}, "highest_filled_and_lowest_empty_level_from_the_upper_vacuum_eV": {"r²SCAN+rVV10": [-6.14, -0.83], "HSE06+rVV10": [-6.69, -1.02]}, "about": "This is the lowest form that was found from starts near the plain cut. One whose atoms have hopped to other sites could be lower.", "largest_move_as_the_opening_relaxed_A": 0.1}, "free_atom_moment_muB": {"r²SCAN+rVV10": 4.0, "HSE06+rVV10": 4.0, "rev-vdW-DF2": 4.0, "RPBE": 4.0, "r²SCAN+rVV10 in VASP": 4.0}, "outcome": "In r²SCAN+rVV10 the cell's moment is 2 μB at the upper landing and 0 at the top, so the barrier assumes that the spin changes freely on the way.", "energies": {"barrier_from_above_eV": {"r²SCAN+rVV10": 2.34, "HSE06+rVV10": 2.46, "rev-vdW-DF2": 1.88, "RPBE": 2.13, "r²SCAN+rVV10 in VASP": 2.36}, "binding_energy_eV": {"r²SCAN+rVV10": 0.7, "HSE06+rVV10": 0.57, "rev-vdW-DF2": 0.92, "RPBE": 0.16, "r²SCAN+rVV10 in VASP": 0.68}, "top_over_the_free_atom_eV": {"r²SCAN+rVV10": 1.63, "HSE06+rVV10": 1.9, "rev-vdW-DF2": 0.96, "RPBE": 1.97, "r²SCAN+rVV10 in VASP": 1.68}, "deepest_minimum_over_the_solid_metal_eV": {"r²SCAN+rVV10": 5.97}, "top_over_the_solid_metal_eV": {"r²SCAN+rVV10": 8.31}, "deepest_minimum_over_an_adatom_on_the_perfect_sheet_eV": {"r²SCAN+rVV10": 0.18, "HSE06+rVV10": 0.23, "rev-vdW-DF2": 0.23, "RPBE": 0.19}, "top_over_an_adatom_on_the_perfect_sheet_eV": {"r²SCAN+rVV10": 2.52, "HSE06+rVV10": 2.7, "rev-vdW-DF2": 2.11, "RPBE": 2.31}}, "agreement": {"barrier_from_above": "The 4 functionals span 0.58 eV (25% of r²SCAN+rVV10's value), and agree on the sign.", "binding_energy": "The 4 functionals span 0.76 eV (109% of r²SCAN+rVV10's value), and agree on the sign.", "top_over_the_free_atom": "The 4 functionals span 1.01 eV (62% of r²SCAN+rVV10's value), and agree on the sign."}, "rates": {"about": "log₁₀ of the passages a second of an atom at the upper landing, by Arrhenius's law with an assumed, and not calculated, attempt frequency of 10¹³ per second. It leaves out getting away on the far side, and the atom's leaving by easier ways.", "at_100_C": {"r²SCAN+rVV10": -18.6, "HSE06+rVV10": -20.2, "rev-vdW-DF2": -12.4, "RPBE": -15.8, "spread_in_decades": 7.8}, "at_400_C": {"r²SCAN+rVV10": -4.5, "HSE06+rVV10": -5.4, "rev-vdW-DF2": -1.1, "RPBE": -2.9, "spread_in_decades": 4.3}}, "landing_from_above": {"height_A": 1.83, "nearest_neighbours_A": {"N": [2.21], "B": [2.22, 2.22]}, "guest_hirshfeld_moment_muB": 1.92, "guest_bader_charge_e": 0.23, "largest_move_of_a_sheet_atom_A": 0.13, "cell_moment_muB": {"r²SCAN+rVV10": 2.0, "HSE06+rVV10": 2.0, "rev-vdW-DF2": 2.0, "RPBE": 2.0, "r²SCAN+rVV10 in VASP": 2.0}, "highest_filled_and_lowest_empty_level_from_the_upper_vacuum_eV": {"r²SCAN+rVV10": [-3.92, -2.69], "HSE06+rVV10": [-4.53, -2.41]}}, "top_of_the_path": {"height_A": 0.66, "nearest_neighbours_A": {"O": [2.03, 2.11, 2.15], "B": [2.03, 2.17, 2.42], "N": [2.33]}, "guest_hirshfeld_moment_muB": 0.03, "guest_bader_charge_e": 0.38, "largest_move_of_a_sheet_atom_A": 1.14, "cell_moment_muB": {"r²SCAN+rVV10": 0.0, "HSE06+rVV10": 0.0, "rev-vdW-DF2": 0.0, "RPBE": 0.0, "r²SCAN+rVV10 in VASP": 0.0}, "highest_filled_and_lowest_empty_level_from_the_upper_vacuum_eV": {"r²SCAN+rVV10": [-3.8, -2.25], "HSE06+rVV10": [-4.46, -1.63]}, "energy_of_bending_the_sheet_alone_eV": 3.07}, "path": {"about": "From above to below, in r²SCAN+rVV10. Energies count from the landing from above, and the images' include the smearing's entropy.", "steps": [{"minimum_eV": 0.0, "height_A": 1.83, "nearest_neighbours_A": {"N": [2.21], "B": [2.22, 2.22]}}, {"hop": "climbed", "top_eV": 2.34, "images_height_A": [1.83, 1.65, 1.54, 0.66, 0.28, -0.18, -0.51, -0.75, -0.82], "images_eV": [0.0, 0.21, 0.17, 2.34, 1.58, 1.89, 0.63, 0.12, 0.01], "images_cell_moment_muB": [2.0, 2.0, 2.0, 0.0, 0.0, 0.0, 2.0, 2.0, 2.0], "its_dips_relaxed": [{"minimum_eV": 0.01, "height_A": 0.82, "nearest_neighbours_A": {"O": [1.89, 2.2], "B": [1.99, 2.19]}}]}, {"minimum_eV": 0.01, "height_A": -0.82, "nearest_neighbours_A": {"O": [1.89, 2.2], "B": [1.99, 2.19]}}, {"hop": "climbed", "top_eV": 2.34, "images_height_A": [-0.82, -0.74, -0.61, -0.35, -0.66, -1.49, -1.57, -1.67, -1.83], "images_eV": [0.01, 0.14, 0.41, 1.6, 2.34, 0.27, 0.1, 0.22, 0.0], "images_cell_moment_muB": [2.0, 2.0, 2.0, 0.0, 0.0, 2.0, 2.0, 2.0, 2.0], "its_dips_relaxed": [{"minimum_eV": 0.05, "height_A": -2.02, "nearest_neighbours_A": {"O": [2.52, 2.52, 2.58]}}]}, {"minimum_eV": 0.0, "height_A": -1.83, "nearest_neighbours_A": {"N": [2.21], "B": [2.22, 2.22]}}], "crosses_this_far_from_the_axis_A": 0.6}, "structures": {"about": "Cartesian positions in Å, from r²SCAN+rVV10, of the guest and of 24 of the sheet's atoms about its way.", "cell": [[14.996, 0.0, 0.0], [-7.498, 12.987, 0.0], [0.0, 0.0, 14.0]], "empty": ["O 1.34 -0.77 0.00", "B -1.22 2.17 0.00", "O 0.00 1.54 0.00", "N -1.25 3.62 0.00", "B 1.27 -2.14 0.00", "N 2.51 -2.89 0.00", "B 2.49 -0.03 0.00", "N 3.76 -0.73 0.00", "B 1.22 2.17 0.00", "N 2.46 1.42 0.00", "B 0.00 4.34 0.00", "N 1.25 3.62 0.00", "B 3.76 -2.17 0.00", "B 3.72 2.15 0.00", "N -3.76 -0.73 0.00", "B -3.76 -2.17 0.00", "N -2.51 -2.89 0.00", "B -2.49 -0.03 0.00", "O -1.34 -0.77 0.00", "B -3.72 2.15 0.00", "N -2.46 1.42 0.00", "B 0.00 -4.30 0.00", "B -1.27 -2.14 0.00", "N 0.00 -2.84 0.00"], "landing_from_above": ["Ru -1.51 0.87 1.78", "O 1.34 -0.77 0.06", "B -1.21 2.19 0.02", "O 0.02 1.54 -0.13", "N -1.25 3.64 0.00", "B 1.27 -2.14 0.02", "N 2.51 -2.89 0.01", "B 2.49 -0.03 0.02", "N 3.76 -0.73 0.01", "B 1.23 2.18 -0.04", "N 2.47 1.42 0.00", "B 0.00 4.34 0.00", "N 1.25 3.62 0.00", "B 3.76 -2.17 0.01", "B 3.73 2.15 0.01", "N -3.77 -0.74 0.00", "B -3.76 -2.17 0.00", "N -2.51 -2.89 0.00", "B -2.50 -0.04 0.02", "O -1.32 -0.79 -0.13", "B -3.74 2.16 -0.03", "N -2.47 1.42 -0.12", "B 0.00 -4.30 0.01", "B -1.27 -2.15 -0.04", "N 0.00 -2.85 0.00"], "top_of_the_path": ["Ru -0.24 0.66 0.58", "O 1.36 -0.73 0.19", "B -1.14 2.23 -0.35", "O 0.00 1.73 -1.13", "N -1.24 3.66 -0.18", "B 1.26 -2.13 0.26", "N 2.49 -2.87 0.14", "B 2.54 0.01 -0.08", "N 3.77 -0.72 -0.09", "B 1.14 2.14 -0.22", "N 2.47 1.42 -0.29", "B 0.01 4.36 -0.10", "N 1.24 3.62 -0.08", "B 3.75 -2.16 0.01", "B 3.72 2.15 -0.22", "N -3.76 -0.75 0.06", "B -3.77 -2.19 0.10", "N -2.53 -2.93 0.20", "B -2.53 -0.07 0.30", "O -1.56 -0.92 0.99", "B -3.68 2.14 0.03", "N -2.39 1.38 0.03", "B -0.01 -4.30 0.25", "B -1.33 -2.22 0.53", "N -0.02 -2.82 0.40"]}, "run_times": ["relaxation with r²SCAN+rVV10 in our DFT code (2 atoms): 4 s on 8 vCPUs (AMD EPYC).", "starting structures, relaxed by the learned potential PET-MAD-S 1.6 (71 atoms): 59 s on 4 vCPUs (AMD EPYC).", "r²SCAN+rVV10 relaxations in our DFT code, with searches for lower electronic states, 12 runs (71 to 72 atoms): 30 to 346 s each on 16 vCPUs (AMD EPYC).", "a search for resting places and paths, by the learned potential PET-MAD-S 1.6 (72 atoms): 918 s on 8 vCPUs (Intel Xeon).", "r²SCAN+rVV10 climbing elastic band in our DFT code, with a search for lower electronic states at its top, 2 runs (72 atoms): 1,022 to 1,202 s each on 16 vCPUs (AMD EPYC).", "single points in our DFT code, with searches for lower electronic states, by r²SCAN+rVV10, rev-vdW-DF2, RPBE, 4 runs (1 to 72 atoms): 51 to 177 s each on 16 vCPUs (AMD EPYC, Intel Xeon).", "HSE06+rVV10 single point in our DFT code, started from r²SCAN+rVV10's, with searches for lower electronic states, 4 runs (1 to 72 atoms): 14 to 42 s each on one H200.", "single points in our DFT code, with searches for lower electronic states, by r²SCAN+rVV10 (71 atoms): 20 s on 16 vCPUs (AMD EPYC).", "r²SCAN+rVV10 relaxation of the solid metal in our DFT code (2 atoms): 16 s on 8 vCPUs (AMD EPYC)."]}